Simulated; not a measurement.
{"formula": "BaNi2Si", "space_group": "Pmmn", "property": "dilute substitutional solute", "of": {"solute": "Se"}, "method": {"name": "r²SCAN supercell, relaxed in a fixed cell and corrected for its strain", "program": "dft", "known_error": "In pure non-magnetic metals, plain r²SCAN missed 22 measured heats of solution by 0.13 eV on average and up to 0.5, 32 changes of volume by 0.6 Å³ and up to 3.8, with transition metals' the worst, and 18 bindings with a vacancy by 0.07 eV and up to 0.2, and all three heats at saturation were 0.3 to 0.7 eV too high; no compound was checked."}, "notes": ["One atom of Se took the place of one of Si or Ba or Ni in a supercell of 48 atoms that repeats every 9.7 Å, and the atoms were relaxed in the fixed cell. Each of three unlike sites was calculated."], "structure": {"origin_choice": 2, "cell": {"a": 4.028, "b": 6.523, "c": 6.021}, "sites": [["Ba", "2a", 0.25, 0.25, 0.1199], ["Ni", "4e", 0.25, 0.0653, 0.5939], ["Si", "2b", 0.25, 0.75, 0.4097]], "relaxed_in": "r²SCAN", "starting_structure": "a calculated one from the Open Quantum Materials Database"}, "values": {"replaces": "Si", "heat_of_solution_from_its_element_eV": -1.72, "chemical_potential_of_the_replaced_atom_for_that_heat_from_its_element_eV": -1.82, "heat_of_solution_at_saturation_eV": 3.01, "change_of_volume_Å3_per_solute_atom": 2.5}, "ground_state": {"method": "r²SCAN", "program": "dft", "energy_above_hull_meV_per_atom": 0, "magnetic_order": "none"}, "notes_on_the_results": {"notes": ["Its heat of solution on Si is −1.72 eV, counted from trigonal Se (space group P3_121), so dissolving it gives off heat. That is for the growth of the host that favours the solute most, with a chemical potential, counted from the element at 0 K, of −1.82 eV for Si, in equilibrium with elemental Ni and solid Ba₂Ni₃ from OQMD. The heat would be −0.56 eV on Ba and −0.08 eV on Ni, in the growth that favours each. So those differences needn't be site preferences. The Se prefers the site of Si to that of Ba by 1.40 eV where the host is grown poorest in Si, the site of Si to that of Ba by 0.60 eV where it is poorest in Ba, and the site of Si to that of Ba by 0.42 eV where it is poorest in Ni. At saturation the heat on Si is 3.01 eV, with chemical potentials, counted from the elements at 0 K, of −4.66 eV for Se and −1.75 eV for Si, in equilibrium with elemental Ni and solid BaSe from the Materials Project. The higher the heat at saturation, the less dissolves.", "With the Se on Si, relaxing moves the nearest atoms: 6 Ni by between 0.05 Å inwards and 0.08 Å outwards. The Se ends 0.34 Å off the site, and as nearest neighbours has 6 Ni at 2.45 Å. By the cell's stress and the host's bulk modulus, each atom of Se would swell the crystal by 2.5 Å³, or 13% of a mean atom's volume. This state has no moments, and no run started with one on the solute.", "On Ba the Se would change the volume by −3.1 Å³, ends 1.11 Å off the site, and has 2 Ni at 2.44 Å. On Ni it would change the volume by +9.2 Å³, and has 3 Ni at 2.43 Å and 3 Si at 2.68 Å.", "No site between the atoms was calculated. Each cell was relaxed again after the Se had been pushed 0.3 Å off its place, so that no symmetry could hold it. That gained no more than 0.02 eV. A lower form may still have been missed. Zero-point motion and the entropy of vibrations are left out."]}, "run_times": {"this_property": ["Choice of a supercell: 3 s on 16 vCPUs (AMD EPYC).", "r²SCAN single point, 9 runs: from 15 s (8 atoms, 960 k-points) to 3.5 min (48 atoms, 160 k-points) on 16 vCPUs (AMD EPYC), summing to 12 min.", "r²SCAN relaxation in a fixed cell, 9 runs (48 atoms, 18 k-points): from 30 s (4 steps) to 83 s (6 steps) on 16 vCPUs (AMD EPYC), summing to 8.0 min.", "Together these used 5.2 vCPU-hours.", "Its runs, timed or not, include those on the perfect crystal, but not any shared ones behind its elements' energies and its competing phases."]}}